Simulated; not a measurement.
{"series": "Core levels after adsorption of the hydrogen halides on AlN(0001), with three F for every four top Al atoms", "what_changes": "the halogen", "about": "These values are gathered from the members' own records, and the series may have further members that aren't given here. A pair of members is compared in the methods that have both. The methods disagree on it if two put it in opposite orders, each by more than any stated margin, and it's otherwise too close to tell if one is within that margin. Signs are counted likewise. A percentage is null where the mean size is within the margin. Agreement between methods doesn't show that they're right.", "quantities": [{"quantity": "shift of the named atom's line from the free molecule's, in eV", "methods_and_checks": ["Plane-wave PAW DFT in VASP 6.6.1, as the difference of total energies with and without a core hole, corrected on a surface for the hole's periodic images. Each functional takes the same structure, which r²SCAN+rVV10 in our DFT code relaxed, mostly from a learned potential's proposal. Each element's binding energies are tied to one measured line, so the functionals' agreement on their size shows little, and it's their changes between members that test them. The runs have a frozen core, and on our test molecules r²SCAN's 2p shifts of Al, Si, P and S were on average 6 to 7% larger than all-electron PySCF's, by up to 0.6 eV, and some metals' were off by as large a share or more. A small shift whose initial- and final-state parts nearly cancel can be off by a larger one. A member with unlike atoms of an element gives the sort that its note names. Unless the quantity names an element, that atom can be of another element from one member to the next, as the one that binds comes first. Outside metals each face has its own zero, its vacuum level, so a change of binding energy between faces includes that of their potentials, and spectra wouldn't show it as it stands. Members can differ in their site and coverage, and their own records have the known errors."], "members": [{"member": "HF", "note": "1s of F in HF, bonded to H, and to Al of the surface; counted from free HF's F bonded to H; its own record has a doubt; its sort is unchecked against measurements", "r²SCAN": -1.31, "HSE06": -1.37, "PBEsol": -1.41}, {"member": "HCl", "note": "2p3/2 of Cl in HCl, bonded to H, and to Al of the surface; counted from free HCl's Cl bonded to H; its own record has a doubt; its sort is unchecked against measurements", "r²SCAN": -0.72, "HSE06": -0.68, "PBEsol": -0.8}, {"member": "HBr", "note": "3d5/2 of Br in HBr, bonded to H, and to Al of the surface; counted from free HBr's Br bonded to H; its own record has a doubt; its sort is unchecked against measurements", "r²SCAN": -0.52, "HSE06": -0.46, "PBEsol": -0.58}], "agreement": {"margin": 0.1, "all methods": {"on_each_member's_sign": {"agree": 3, "disagree": 0}, "on_each_pair's_order": {"agree": 3, "disagree": 0}}, "HSE06 against r²SCAN": {"on_each_member's_sign": {"agree": 3, "disagree": 0}, "on_each_pair's_order": {"agree": 3, "disagree": 0}, "mean_difference": 0.0133, "mean_absolute_difference_as_percent_of_the_mean_size": 6.3, "mean_absolute_difference_in_changes_between_members_as_percent_of_their_mean_size": 15.2}, "PBEsol against r²SCAN": {"on_each_member's_sign": {"agree": 3, "disagree": 0}, "on_each_pair's_order": {"agree": 3, "disagree": 0}, "mean_difference": -0.08, "mean_absolute_difference_as_percent_of_the_mean_size": 9.4, "mean_absolute_difference_in_changes_between_members_as_percent_of_their_mean_size": 5.1}}}, {"quantity": "shift from the substrate's own line, of a surface atom that the species has changed, in eV", "methods_and_checks": ["Plane-wave PAW DFT in VASP 6.6.1, as the difference of total energies with and without a core hole, corrected on a surface for the hole's periodic images. Each functional takes the same structure, which r²SCAN+rVV10 in our DFT code relaxed, mostly from a learned potential's proposal. Each element's binding energies are tied to one measured line, so the functionals' agreement on their size shows little, and it's their changes between members that test them. The runs have a frozen core, and on our test molecules r²SCAN's 2p shifts of Al, Si, P and S were on average 6 to 7% larger than all-electron PySCF's, by up to 0.6 eV, and some metals' were off by as large a share or more. A small shift whose initial- and final-state parts nearly cancel can be off by a larger one. A member with unlike atoms of an element gives the sort that its note names. Unless the quantity names an element, that atom can be of another element from one member to the next, as the one that binds comes first. Outside metals each face has its own zero, its vacuum level, so a change of binding energy between faces includes that of their potentials, and spectra wouldn't show it as it stands. Members can differ in their site and coverage, and their own records have the known errors."], "members": [{"member": "HF", "note": "2p3/2 of surface Al bonded to 3 N, and to F of the species; its own record has a doubt; its sort is unchecked against measurements. Its polar slab has a field that, by a PBEsol test of one ending, lowers the top's lines against the substrate's own by roughly 0.55 eV, which can be most of a shift.", "r²SCAN": 0.42, "HSE06": 0.43, "PBEsol": 0.39}, {"member": "HCl", "note": "2p3/2 of surface Al bonded to 3 N, and to Cl of the species; its own record has a doubt; its sort is unchecked against measurements. Its polar slab has a field that, by a PBEsol test of one ending, lowers the top's lines against the substrate's own by roughly 0.55 eV, which can be most of a shift.", "r²SCAN": 0.44, "HSE06": 0.45, "PBEsol": 0.4}, {"member": "HBr", "note": "2p3/2 of surface Al bonded to 3 N, and to Br of the species; its own record has a doubt; its sort is unchecked against measurements. Its polar slab has a field that, by a PBEsol test of one ending, lowers the top's lines against the substrate's own by roughly 0.55 eV, which can be most of a shift.", "r²SCAN": 0.29, "HSE06": 0.3, "PBEsol": 0.27}], "agreement": {"margin": 0.1, "all methods": {"on_each_member's_sign": {"agree": 3, "disagree": 0}, "on_each_pair's_order": {"agree": 2, "disagree": 0, "too_close_to_tell": 1}}, "HSE06 against r²SCAN": {"on_each_member's_sign": {"agree": 3, "disagree": 0}, "on_each_pair's_order": {"agree": 2, "disagree": 0, "too_close_to_tell": 1}, "mean_difference": 0.01, "mean_absolute_difference_as_percent_of_the_mean_size": 2.6, "mean_absolute_difference_in_changes_between_members_as_percent_of_their_mean_size": 0.0}, "PBEsol against r²SCAN": {"on_each_member's_sign": {"agree": 3, "disagree": 0}, "on_each_pair's_order": {"agree": 2, "disagree": 0, "too_close_to_tell": 1}, "mean_difference": -0.03, "mean_absolute_difference_as_percent_of_the_mean_size": 7.8, "mean_absolute_difference_in_changes_between_members_as_percent_of_their_mean_size": 13.3}}}]}